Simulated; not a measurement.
{"molecule": "ZrH2", "what": "The cross section and rate for the ionisation of zirconium dihydride by electrons, with its polarisability, in the gas", "formula": "H2Zr", "about": "Each species is calculated as one molecule in vacuum, in its lowest form found. Molecules are chosen to fill series, and some have never been made.", "series": ["The ions of MH2, in the gas", "The ions of ZrHX, in the gas", "The ions of ZrX2, in the gas", "The ions of ZrCp₂₋ₙHₙ, in the gas", "The ions of ZrHₙ, in the gas", "The ions of ZrH2Fₙ, in the gas", "The ions of ZrH₂₋ₙFₙ, in the gas", "The ions of ZrH2Clₙ, in the gas", "The ions of ZrH₂₋ₙClₙ, in the gas"], "method": {"structure": "The lowest form found of the neutral, a triplet, from starts that the learned potential OrbMol-v2 proposed. It was relaxed in ωB97X-D3(BJ), in PySCF.", "cross_section": "The binary-encounter-Bethe (BEB) model of Kim and Rudd (Phys. Rev. A 50, 3954), a formula with no fitted constant, on the binding and kinetic energies of Hartree–Fock orbitals from PySCF 2.15.1. Those are in def2-TZVP. The level with the largest share (99%) of the orbital that ωB97X-D3(BJ)'s ion lacks is moved to ωB97M-V's vertical ionisation energy, as is any that lies above that, and the others keep Hartree–Fock's energies, which are often too deep. The rates depend strongly on those levels, so they're rougher than the peak. It's the total over all the ions that a collision gives, but leaves out excitation followed by autoionisation. Orbitals of like energies are listed together. Atoms beyond Ne have that basis uncontracted, and SBKJC core potentials, after Huo and Kim (Chem. Phys. Lett. 319, 576). Ionisation from those cores is left out.", "on_G₀W₀'s_levels": "The same sum, on ωB97X-D3(BJ)'s orbitals in that basis, with their binding energies from PySCF's G₀W₀ (density-fitted, by analytic continuation), and with no level moved. Each estimates a band of the photoelectron spectrum, without spin–orbit coupling, though beyond about 20 eV a real band often breaks up into satellites. Levels that DFT puts deeper than 40 eV only keep DFT's energies, and are marked so. A level's make-up is Löwdin's, in the free atoms' orbitals. Each spin has levels of its own, which only roughly stand for the ion's multiplets.", "dipole_and_polarisability": "ωB97M-V without its VV10 term, in PySCF, with all electrons in x2c-TZVPPall and diffuse functions. The polarisability is the electronic part alone, from the dipole in small static fields."}, "checks_against_measurements": ["On 1 measured peak cross section of a transition metal's compound, BEB on Hartree–Fock's levels is off by 0.30 Å² (2.0%), but that is too few to judge. BEB on G₀W₀'s levels is off by 9.7%.", "The rates, and the cross sections away from the peak, aren't checked.", "On 23 measured first photoelectron bands of transition metals' compounds (mostly closed shells), G₀W₀ is off by a mean of 0.25 eV (2.6%) and at most 0.7 eV, which passes the limit of 5% that was set beforehand. Their deeper levels aren't checked.", "On 16 measured polarisabilities (of hydrides, halides, three metallocenes and OsO4), ωB97M-V is off by a mean of 0.31 Å³ (3.6%), which passes the limit of 6% that was set beforehand, as do its trends. It had no case like this one, so this counts as unchecked."], "vertical_ionisation_energy_eV": {"ωB97M-V": 6.93, "PBE0-D3(BJ)": 7.09, "r²SCAN-D4": 7.21, "B2GP-PLYP-D3(BJ)": 7.02, "CCSD(T)": 7.02}, "Hartree–Fock_orbitals_[binding_eV,kinetic_eV,electrons]": [[7.3, 19.5, 1, "moved to the ionisation energy"], [8.7, 37.4, 1], [10.4, 17.9, 2], [11.2, 14.5, 1], [11.3, 16.5, 1], [39.7, 41.4, 3], [41.8, 40.6, 3], [67.3, 27.8, 1], [68.9, 27.5, 1]], "BEB_cross_section_Å²": {"8 eV": 0.233, "10 eV": 0.755, "12 eV": 1.63, "15 eV": 3.09, "20 eV": 4.78, "30 eV": 6.35, "50 eV": 7.0, "70 eV": 6.84, "100 eV": 6.28, "200 eV": 4.65, "500 eV": 2.61, "1000 eV": 1.56}, "its_peak": {"eV": 52, "Å²": 7.0}, "BEB_rate_coefficient_for_Maxwellian_electrons_m³_per_s": {"kT = 2 eV": {"value": 9.4e-16, "with_the_methods'_highest_and_lowest_ionisation_energies": [8.2e-16, 9.4e-16]}, "kT = 3 eV": {"value": 4.8e-15, "with_the_methods'_highest_and_lowest_ionisation_energies": [4.4e-15, 4.8e-15]}, "kT = 5 eV": {"value": 2.1e-14, "with_the_methods'_highest_and_lowest_ionisation_energies": [2e-14, 2.1e-14]}, "kT = 10 eV": {"value": 7.4e-14, "with_the_methods'_highest_and_lowest_ionisation_energies": [7.2e-14, 7.4e-14]}}, "on_G₀W₀'s_levels": {"G₀W₀_levels_[binding_eV,kinetic_eV,electrons,make-up]": [[7.1, 21.6, 1, "49% Zr 5s, 47% Zr 4d"], [7.3, 36.9, 1, "96% Zr 4d"], [9.8, 19.2, 2, "70% H 1s, 26% Zr 4d"], [10.6, 15.1, 1, "60% H 1s, 23% Zr 5s"], [10.7, 16.6, 1, "57% H 1s, 20% Zr 4d"], [36.2, 41.2, 3, "99% Zr 4p"], [37.3, 40.8, 3, "99% Zr 4p"], [60.3, 27.8, 2, "99% Zr 4s", "DFT's"]], "BEB_cross_section_Å²": {"8 eV": 0.272, "10 eV": 0.945, "12 eV": 2.08, "15 eV": 3.65, "20 eV": 5.42, "30 eV": 7.03, "50 eV": 7.71, "70 eV": 7.52, "100 eV": 6.9, "200 eV": 5.09, "500 eV": 2.85, "1000 eV": 1.69}, "its_peak": {"eV": 52, "Å²": 7.71}, "BEB_rate_coefficient_for_Maxwellian_electrons_m³_per_s": {"kT = 2 eV": 1.1e-15, "kT = 3 eV": 5.7e-15, "kT = 5 eV": 2.4e-14, "kT = 10 eV": 8.3e-14}, "agreement": "Its first level, at 7.05 eV, is 2% above ωB97M-V's vertical ionisation energy. Its peak is 10% above that on Hartree–Fock's levels, and its rate at kT = 3 eV is 20% above theirs."}, "in_ωB97M-V": {"dipole_moment_D": 2.74, "mean_polarisability_Å³": 12.6}, "atoms_in_ωB97X-D3(BJ)_Å": "Zr 0.000 0.000 0.000; H -1.753 -0.432 0.492; H 0.988 -1.110 -1.137", "run_times": ["ωB97X-D3(BJ) relaxations of a neutral species, with its vibrations, and its single points in four functionals and with spin–orbit coupling, and its ions at that structure, its Hartree–Fock orbitals and its dipole in small fields, in PySCF (3 atoms): 191 s on 4 vCPUs (Intel Xeon).", "ωB97X-D3(BJ) single points of a neutral and its cation, with the neutral's Hartree–Fock orbitals and G0W0 levels, in PySCF (3 atoms): 25 s on 4 vCPUs (Intel Xeon)."]}